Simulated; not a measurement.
{"material": "amorphous Hf₂Si₂O₅N₂", "defect": "Ta in place of Hf", "method": "These results are calculated by density functional theory, in the hybrid HSE06 unless a key names another functional. The film is modelled by 6 periodic cells, with no surface, which were chosen from 12 for a low energy, a wide gap and few dangling bonds. First the learned potential PET-MAD-S 1.6 quenched them from the melt at about 70 K/ps, with springs to keep hot anions from pairing. r²SCAN then aged each by keeping whichever of over 100 local disturbances lowered it, and r²SCAN+rVV10 relaxed it to zero stress. Plain r²SCAN then relaxed its atoms once more. Each site is a random Hf atom of a cell. The film only relaxes about the defect, and isn't melted or annealed with it, so an impurity that was there during growth may be bonded otherwise. Our plane-wave PAW DFT code relaxed each charge at fixed volume and spin, first in r²SCAN (500 eV) from distorted starts and from the neighbouring charges' structures, and then in HSE06 (450 eV) from the best of those, at Γ. Spin–orbit coupling and zero-point motion are left out. Charged cells have Kumagai and Oba's correction, and vertical levels that of Gake et al., both in our own code, with the film's dielectric constants from perturbation theory in r²SCAN, at Γ in one to three of its cells.", "known_error": "In our tests, mostly on vacancies, H and main-group guests in oxides and nitrides, a site's thermodynamic level in HSE06 moved by 0.05 eV in VASP at the same structures (root mean square), by 0.2 in a cell four times as large, and by 0.2 with 60% more starts, which moved a mean of six sites by 0.1. Most hardly moved, and a few by 1 eV or more. Those starts moved HSE06's vertical levels by 0.4 eV, and formation energies in both HSE06 and r²SCAN by 0.2, apart from two sites in Si₃N₄. Where we compared them, HSE06's gaps of such cells lay from about 1.5 eV under measured ones (SiO₂ and AlN) to about 1 over (Nb₂O₅), so whether a level near an edge is in a real film's gap isn't settled.", "check_against_measurements": "We found no measured level of an identified defect in an amorphous nitride. In HSE06, eleven vertical levels in amorphous oxides were 0.9 eV from measured absorption, photoemission and detrapping energies (root mean square), which misses our bar of 0.6, though an absorption also has the attraction that these leave out. The error in a change was 1.2 eV, against 2.1 for predicting none. HSE06's thermodynamic levels in two silicate glasses failed against redox potentials in melts: under 80% of pairs were in order, and changes were worse than predicting none. A melt compensates each charge and these cells don't, and the errors follow the defect's charge, by about 1 eV for each unit.", "definitions": "A level is the Fermi level at which two relaxed charges are equal in energy, whatever barrier lies between them. A vertical level keeps the atoms of its first charge, and has no attraction between electron and hole. Each method's edges are its own highest filled and lowest empty levels of the same cell with nothing added. They can be tail states, and they and the film's own traps can lie on the miscoordinated atoms that a fast quench leaves. U is the level at which a charge gains an electron less that at which it loses one. It is given only at sites where every carrier is on or beside the defect, and the spin on the Ta changes in both steps with no bond between anions made or broken, so its mean needn't be the difference of the mean levels. A carrier counts as spread if under about half of it lies in a sphere of 15 atoms' volume. So small a cell can't hold a shallow, hydrogen-like state. A state with no unpaired electron is spin-restricted. Each method has its own state of each charge, which is the lowest that it found, except that one with a spread carrier has to be 0.7 eV lower to count, and one with a carrier trapped elsewhere 0.5 eV. Charges that weren't tried can be lower, as the film itself can trap further carriers. A bond is any contact within 0.45 Å of the covalent radii's sum that no third atom bridges at over 80°. Formation energies have the Fermi level at the method's own valence edge, and exchange atoms with bcc Ta and hcp Hf. They leave out what the glass itself gained, where undoing the defect shows a gain. If the Ta held all the change, its formal valence would be the charge plus 4. An atom's spin or share is that in its Voronoi cell.", "charges_tried": ["+1", "0", "−1"], "site": "5 of 6", "place_angstrom": [9.76, 3.67, 6.21], "bonds_of_the_Hf_that_was_there_in_r2scan": "O at 1.92, O at 1.99, N at 2.00, N at 2.19 Å", "the_host_cells_atoms_by_number_of_bonds_in_r2scan": {"Hf": {"4": 2, "5": 2, "6": 10, "7": 6}, "N": {"3": 11, "4": 8, "5": 1}, "O": {"2": 23, "3": 24, "4": 3}, "Si": {"4": 20}}, "structure_before_relaxing_made_from_the_r2scan_host": {"lattice_angstrom": [[10.618, -0.481, -0.106], [-0.513, 11.614, -0.284], [-0.089, -0.256, 11.61]], "positions_angstrom": {"Hf1": [6.09, 10.87, 4.7], "Hf2": [5.88, 0.7, 11.68], "Hf3": [1.76, 4.45, 9.17], "Hf4": [2.47, 8.96, 8.69], "Hf5": [9.91, 1.91, 2.24], "Hf6": [1.46, 0.13, 4.27], "Hf7": [2.86, 9.08, 4.97], "Hf8": [1.27, 7.53, 0.09], "Hf9": [4.61, 1.4, 3.72], "Hf10": [6.99, 8.47, 8.68], "Hf11": [1.08, 6.0, 3.4], "Hf12": [9.9, 6.25, 8.95], "Hf13": [1.81, 0.58, 9.73], "Hf14": [5.32, -0.4, 8.41], "Hf15": [8.43, -0.03, 9.3], "Hf16": [5.89, 6.72, 4.88], "Hf17": [1.42, 6.44, 6.51], "Hf18": [10.07, 9.62, 10.82], "Hf19": [10.38, 9.17, 7.0], "N20": [6.14, 7.63, 6.65], "N21": [10.36, 0.13, 10.39], "N22": [6.43, 0.44, 9.86], "N23": [4.68, 5.22, 5.79], "N24": [2.71, 1.22, 2.49], "N25": [1.7, 9.86, 3.48], "N26": [3.56, 3.17, 3.98], "N27": [1.33, 4.07, 2.5], "N28": [8.08, 9.82, 10.1], "N29": [0.23, 5.09, 7.69], "N30": [3.77, 3.9, 9.77], "N31": [4.62, 10.05, 6.0], "N32": [8.84, 2.13, 9.4], "N33": [4.44, 7.88, 3.98], "N34": [3.41, 7.6, 6.94], "N35": [6.13, 10.68, 0.53], "N36": [3.26, 1.52, 11.28], "N37": [-0.24, 3.24, 0.46], "N38": [10.15, 5.33, 4.83], "N39": [0.63, 1.97, 3.83], "O40": [10.26, 7.29, 3.1], "O41": [2.8, 5.41, 7.72], "O42": [8.35, 2.83, 2.98], "O43": [2.47, 7.1, 2.05], "O44": [5.02, 6.34, 1.87], "O45": [7.47, 2.22, 0.49], "O46": [5.77, 5.27, 11.04], "O47": [8.82, 7.84, 8.15], "O48": [6.4, 3.51, 9.19], "O49": [4.63, 1.17, 7.47], "O50": [4.69, 9.06, 8.51], "O51": [9.15, 0.14, 1.98], "O52": [9.87, 9.94, 2.9], "O53": [4.3, 8.8, 1.39], "O54": [5.83, 2.0, 2.27], "O55": [2.04, 4.97, 5.07], "O56": [7.78, 6.66, 4.2], "O57": [4.47, 3.91, 0.88], "O58": [8.12, 3.71, 7.21], "O59": [2.02, 1.0, 7.81], "O60": [5.23, 5.86, 8.55], "O61": [1.74, 7.43, 4.76], "O62": [2.45, 8.1, 10.43], "O63": [8.56, 4.93, 9.47], "O64": [5.99, 1.1, 5.02], "O65": [6.79, 4.5, 1.77], "O66": [2.13, 4.4, -0.09], "O67": [7.2, 9.95, 3.24], "O68": [10.13, 1.73, 6.39], "O69": [0.36, 5.96, 1.21], "O70": [8.37, 9.26, 0.91], "O71": [1.72, 9.71, 6.63], "O72": [3.01, 10.9, 9.09], "O73": [3.08, 0.7, 5.34], "O74": [7.27, -1.31, 8.09], "O75": [9.26, 10.97, 7.5], "O76": [0.87, 5.91, 10.16], "O77": [10.39, 10.8, 5.43], "O78": [0.55, 10.12, 9.12], "O79": [3.05, 3.07, 6.58], "O80": [-0.44, 8.03, 10.62], "O81": [4.67, 10.92, 3.02], "O82": [0.99, 2.65, 9.65], "O83": [9.69, 7.99, 5.55], "O84": [0.76, 7.8, 7.92], "O85": [1.76, -0.21, 0.22], "O86": [0.51, 9.14, 1.12], "O87": [6.41, 8.04, 10.59], "O88": [8.33, -0.1, 5.69], "O89": [3.76, 11.34, 0.65], "Si90": [7.13, 2.93, 1.91], "Si91": [9.35, 6.81, 4.5], "Si92": [3.2, 1.47, 6.83], "Si93": [5.55, 5.13, 0.95], "Si94": [10.17, 1.83, 10.39], "Si95": [4.04, 7.54, 2.38], "Si96": [8.38, 10.25, 2.23], "Si97": [0.35, 9.21, 2.73], "Si98": [4.81, 8.63, 6.88], "Si99": [9.75, 0.18, 6.35], "Si100": [8.0, 3.52, 8.86], "Si101": [7.07, 9.29, 11.37], "Si102": [0.84, 4.42, 0.93], "Si103": [4.27, 6.06, 7.24], "Si104": [4.78, 10.32, 1.49], "Si105": [3.4, 3.22, 11.27], "Si106": [2.08, 2.71, 3.21], "Si107": [3.43, 4.12, 5.36], "Si108": [5.3, 4.61, 9.61], "Si109": [2.92, 0.67, 0.92], "Ta110": [9.76, 3.67, 6.21]}}, "gap_in_hse06_ev": 4.62, "gap_in_r2scan_ev": 3.65, "levels": [{"charges": "+1/0", "above_valence_edge_in_hse06_ev": 3.5, "below_conduction_edge_in_hse06_ev": 1.12, "above_valence_edge_in_r2scan_ev": 2.9}, {"charges": "0/−1", "above_valence_edge_in_hse06_ev": 3.93, "below_conduction_edge_in_hse06_ev": 0.69, "above_valence_edge_in_r2scan_ev": 3.22}], "vertical_levels": [{"from_charge": "+1", "to_charge": "0", "above_valence_edge_in_hse06_ev": 4.4, "below_conduction_edge_in_hse06_ev": 0.22}, {"from_charge": "0", "to_charge": "+1", "above_valence_edge_in_hse06_ev": 2.37, "below_conduction_edge_in_hse06_ev": 2.25}, {"from_charge": "−1", "to_charge": "0", "above_valence_edge_in_hse06_ev": 1.11, "below_conduction_edge_in_hse06_ev": 3.51}], "u_by_charge_in_hse06_ev": {"0": 0.43}, "states_in_hse06": [{"charge": "+1", "unpaired_electrons": 0, "lowest_of_the_charges_tried_at_fermi_levels": "below 3.50 eV", "formation_energy_in_r2scan_ev": 0.15, "correction_included_in_hse06_ev": 0.05, "bonds_of_the_added_Ta": "O at 1.84, N at 1.85, O at 1.92, N at 2.06 Å", "unpaired_electrons_tried_in_either_method": [0], "starts": {"HSE06": 1, "r²SCAN": 7}, "largest_force_ev_per_angstrom": 0.024}, {"charge": "0", "unpaired_electrons": 1, "carriers": "on or beside the defect", "lowest_of_the_charges_tried_at_fermi_levels": "above 3.50 eV and below 3.93 eV", "formation_energy_in_r2scan_ev": 3.05, "bonds_of_the_added_Ta": "O at 1.89, N at 1.95, O at 1.96, N at 2.14 Å", "atoms_with_most_spin": [{"atom": "Ta110", "spin": 0.69}], "unpaired_electrons_tried_in_either_method": [1], "starts": {"HSE06": 1, "r²SCAN": 10}, "largest_force_ev_per_angstrom": 0.021, "relaxed_positions_of_atoms_that_moved_over_0.15_angstrom": {"O68": [9.92, 1.75, 6.23], "O88": [8.31, -0.26, 5.63]}}, {"charge": "−1", "unpaired_electrons": 0, "carriers": "on or beside the defect", "lowest_of_the_charges_tried_at_fermi_levels": "above 3.93 eV", "formation_energy_in_r2scan_ev": 6.27, "correction_included_in_hse06_ev": 0.2, "bonds_of_the_added_Ta": "O at 1.84, O at 1.97, N at 1.98, N at 2.40, Si at 2.67 Å", "other_minima": [{"uncorrected_energy_over_this_in_hse06_ev": 0.16, "unpaired_electrons": 2, "carriers": "some trapped elsewhere in the film"}, {"uncorrected_energy_over_this_in_hse06_ev": 0.24, "unpaired_electrons": 0}], "unpaired_electrons_tried_in_either_method": [0, 2], "starts": {"HSE06": 3, "r²SCAN": 15}, "largest_force_ev_per_angstrom": 0.025, "relaxed_positions_of_atoms_that_moved_over_0.15_angstrom": {"Hf16": [6.18, 6.46, 5.13], "Hf17": [1.13, 6.37, 6.43], "N29": [-0.14, 5.17, 7.64], "N33": [4.56, 7.72, 4.07], "O41": [2.57, 5.42, 7.68], "O48": [6.41, 3.58, 8.96], "O56": [7.83, 6.91, 4.08], "O58": [7.61, 4.82, 5.85], "O60": [5.01, 5.87, 8.56], "O68": [9.55, 1.96, 6.25], "O75": [9.22, 11.2, 7.49], "O77": [10.36, 11.03, 5.46], "O88": [8.3, -0.25, 5.62], "Si99": [9.6, 0.32, 6.31], "Si103": [4.06, 6.03, 7.25], "Ta110": [9.12, 3.88, 6.34]}}]}